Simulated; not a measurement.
{"formula": "Y2Ni2Si3", "space_group": "Cmcm", "property": "optical response and colour of a metal", "method": {"name": "r²SCAN", "program": "dft", "known_error": "In our tests on 21 metals, its reflectance near 633 nm missed the measured one by 4 percentage points in the median, but by 19 to 28 in copper, TiN and AuAl₂, and in an earlier test by 38 in VN."}, "notes": ["The spectrum is that of independent particles, without local fields or spin–orbit coupling. The free electrons' damping isn't calculated, but taken as 0.1 eV. The transitions between bands are smeared by 0.1 eV, and their lifetimes, which would smooth peaks and dips, are left out.", "A reflectance is a flat surface's at normal incidence, and the colour is that of its mirror reflection in daylight. They and ε are means over polarisations. The film is free-standing and has that mean ε, and the sunlight is AM1.5G. The sphere is far smaller than the wavelength, and a value for a range is a mean over photon energy.", "The lowest plasmon is taken as the first energy at which ε₁ rises through zero with an ε₂ under 2, or under 5 if that zero is sharp. The strongest peak of energy loss can lie far higher. Over 8 eV ε₁ often grazes zero, so the plasmon can be many eV wide, and another zero could have counted. Its energy hasn't been tested against measurement."], "structure": {"cell": {"a": 4.073, "b": 17.201, "c": 6.574}, "sites": [["Y", "4c", 0, 0.0529, 0.25], ["Y", "4c", 0, 0.8417, 0.25], ["Ni", "8f", 0, 0.3046, 0.5545], ["Si", "4c", 0, 0.2239, 0.25], ["Si", "8f", 0, 0.4359, 0.0668]], "relaxed_in": "r²SCAN", "starting_structure": "a calculated one from the Alexandria database"}, "values": {"unscreened_plasma_energy_of_free_electrons_eV": 2.35, "least_unscreened_plasma_energy_over_polarisations_eV": 1.92, "polarisation_of_plasmon_and_onset": "along a", "lowest_plasmon_eV": 16.59, "interband_onset_eV": null, "reflectance_percent": {"450 nm": 44, "550 nm": 50, "633 nm": 50, "650 nm": 51}, "permittivity_at_633_nm": {"ε1": 5.0, "ε2": 19}, "interband_ε2": {"0.5 eV": 34, "0.75 eV": 27, "1 eV": 24, "1.25 eV": 28, "1.5 eV": 19, "2 eV": 18, "3 eV": 13, "5 eV": 10}, "colour_CIELAB": {"L*": 76, "a*": -2, "b*": 5, "C*": 6}, "sunlight_absorbed_by_an_opaque_piece_percent": 49, "daylight_through_a_10_nm_film_percent": 24, "width_of_hyperbolic_range_eV": 0.0, "absorption_of_a_small_sphere_in_water_um2_per_um3": {"400 to 700 nm": 14, "700 to 1350 nm": 5.2}, "mean_interband_ε2_from_800_to_2500_nm": 25}, "ground_state": {"method": "r²SCAN", "program": "dft", "energy_above_hull_meV_per_atom": 77, "magnetic_order": "none"}, "notes_on_the_results": {"notes": ["The free electrons' plasma energy is 2.35 eV (2.9 along a, 2.1 along b and 1.9 along c). The plasmon is given for light polarised along a, where the crystal conducts best. That polarisation's ε₁ first rises through zero at 1.05 eV, but with an ε₂ of 26 that is too damped to count as a plasmon. The lowest zero that is sharp, or has little loss, is the plasmon at 16.59 eV.", "For light polarised along a, the ε₂ of the transitions between bands is already over 1 at 0.3 eV, the lowest energy that is looked at, so no onset is given. A clear window, in which it stays under 1 just above the plasmon, is looked for only where the plasmon lies under 5 eV.", "At 633 nm, by axis, ε is −0.57 + 16i along a, 7.2 + 17i along b and 8.4 + 23i along c. Depending on the polarisation, it reflects 51% along a, 46% along b and 52% along c, a contrast of 6 points.", "The absorption of a small sphere of it in water has no strong, clear peak between 0.5 and 5 eV, but rises to 48 μm² per μm³ by 5 eV. The sphere's plasmon needs ε₁ near −3.5 and a small ε₂.", "From 3.27 eV to 5.10 eV, ε₁ is negative for one polarisation and positive for another, and that is the widest of several such stretches. But to count as hyperbolic it has to be larger in size than ε₂ in both, and no such range is 0.05 eV wide. Within that stretch it comes nearest at 3.72 eV, where ε is 1.4 + 11i along a, −2.3 + 13i along b and 4.5 + 12i along c."]}, "run_times": {"this_property": ["r²SCAN single point with independent-particle optics (14 atoms, 288 k-points, 180 bands, k·p interpolation between the k-points): 2.6 min on 4 vCPUs (AMD EPYC)."]}}